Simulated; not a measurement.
{"formula": "C12H12Br4O2", "space_group": "C2/c", "property": "orbital make-up of the electronic states", "method": {"name": "r²SCAN+rVV10, with Löwdin's projections of the states", "program": "our DFT code", "known_error": "In our tests on 61 crystals, our DFT code and VASP agreed within 0.05 eV on a centre and 1 point on a share nine times in ten, but another choice of orbitals often changes a share by 10 to 60% of itself, and typically moves a centre by 0.1 eV, or by 0.3 for an early metal's d and 0.7 for a metal's p."}, "notes": ["Our DFT code projects the states on free atoms' orbitals, made orthogonal by Löwdin's method, and our own script averages over energy, so counts and shares are approximate.", "A shell's centre is the mean energy of the middle 80% of its filled states, over all its element's atoms, and its marks are the means around their 10% and 90% points. Its count includes its share of the bonds, so a formally empty shell has one too.", "Energies are from the valence-band top, and states are counted down to −12 eV. A shell may have gaps between its marks, so its centre is a mean and needn't be a level. Weight in a distant band can pull a mark far out, and the centre too.", "The shares of the highest filled and the lowest empty state are means over any states that are degenerate with them. Those within 0.3 eV can differ, since a flatter band nearby can outweigh that state.", "The rest of the states lies in shells that aren't named, such as most elements' outer s, or in no orbital, as between the atoms.", "These states are calculated without spin–orbit coupling, which would split Br 4p.", "The remaining notes are on the crystal's structure and ground state.", "In a crystal of molecules, the gap in r²SCAN+rVV10 was typically 35 to 45% narrower than by G₀W₀ in our tests."], "caution": "Some of these results are doubtful; see the notes after them.", "structure": {"cell": {"a": 17.263, "b": 12.45, "c": 7.271, "beta": 115.03}, "sites": [["C", "8f", 0.0428, 0.0484, 0.268], ["C", "8f", 0.0431, 0.1474, 0.7675], ["C", "8f", 0.048, 0.3505, 0.807], ["C", "8f", 0.0842, 0.0487, 0.7845], ["C", "8f", 0.0923, 0.2493, 0.7813], ["C", "8f", 0.1783, 0.3198, 0.6299], ["H", "8f", 0.0754, 0.4218, 0.7717], ["H", "8f", 0.0762, 0.1239, 0.2838], ["H", "8f", 0.1546, 0.2433, 0.9128], ["H", "8f", 0.1675, 0.4047, 0.6507], ["H", "8f", 0.189, 0.3114, 0.4934], ["H", "8f", 0.2355, 0.2925, 0.7613], ["O", "8f", 0.1063, 0.2559, 0.6027], ["Br", "8f", 0.0769, 0.3673, 0.1011], ["Br", "8f", 0.2009, 0.0452, 0.8292]], "relaxed_in": "r²SCAN+rVV10", "starting_structure": "a measured one from the Crystallography Open Database"}, "values": {"filled_shells": {"C 2p": {"electrons_per_atom": 2.7, "centre_eV": -5.21, "lower_mark_eV": -9.2, "upper_mark_eV": -1.5}, "H 1s": {"electrons_per_atom": 0.7, "centre_eV": -5.55, "lower_mark_eV": -10.5, "upper_mark_eV": -2.0}, "O 2p": {"electrons_per_atom": 4.3, "centre_eV": -3.62, "lower_mark_eV": -7.6, "upper_mark_eV": -0.6}, "Br 4p": {"electrons_per_atom": 5.0, "centre_eV": -2.22, "lower_mark_eV": -5.2, "upper_mark_eV": -0.9}}, "shares_within_0.3_eV_of_the_valence_band_top_percent": {"C 2p": 49, "Br 4p": 47, "O 2p": 2, "H 1s": 1, "the rest": 1}, "shares_within_0.3_eV_of_the_conduction_band_bottom_percent": {"Br 4p": 41, "C 2p": 36, "H 1s": 4, "O 2p": 2, "the rest": 17}, "shares_of_the_highest_filled_state_percent": {"Br 4p": 52, "C 2p": 46, "O 2p": 1}, "shares_of_the_lowest_empty_state_percent": {"Br 4p": 39, "C 2p": 38, "H 1s": 4, "O 2p": 2, "the rest": 16}}, "ground_state": {"method": "r²SCAN+rVV10", "program": "our DFT code", "energy_above_hull_meV_per_atom": 233, "magnetic_order": "none"}, "notes_on_the_results": {"notes": ["What a shell has below the lowest energy that is counted, as in the 2s bands of N, O and F, is left out, so its count can be short. That limit may run through a band here, so the marks and centres of H 1s may depend on it.", "The remaining notes are on the crystal's structure and ground state.", "Its volume ends 5% smaller than in the measured structure from which it began. The calculation leaves out thermal and zero-point expansion."]}, "run_times": {"this_property": ["Our DFT code, r²SCAN+rVV10 single point with density of states (60 atoms, 36 k-points, 324-point k-mesh for the density of states): 77 s on 16 vCPUs (AMD EPYC)."]}}